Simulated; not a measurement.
{"formula": "Ca2MgPoO6", "space_group": "P2_1/c", "property": "relaxed structure and formation energy", "method": {"name": "r²SCAN", "program": "our DFT code", "known_error": "On oxides and halides in our tests, it missed measured formation enthalpies by 0.07 eV per atom and volumes by 1% on average."}, "notes": ["A learned potential took the relaxation's first steps, and DFT finished it. No distortion of lower symmetry was looked for, except any that an order of spins or orbitals brings, so the crystal may be unstable against one.", "The values with spin–orbit coupling rest on a further run, with no atom moved. All the others leave it out. In our tests on six compounds, our DFT code and VASP differed by 0.01 eV per atom on average in the coupling's effect on the formation energy.", "The hull is built from a list of measured and predicted phases of these elements, in the same method. Most of those were relaxed by a learned potential and then loosely by DFT, which in a few left the potential's cell as it was.", "Without spin–orbit coupling, which lowers free atoms of Tl, Pb, Bi and Po, the cohesive energy is too high.", "The density takes Po's mass number as 209.", "A label such as O1 counts that element's sites, in the structure's order.", "Our list of phases has no other structure of this formula, so none was compared.", "Nearly all the compounds of Po from which the hull is built are copies of like elements' compounds, so a missing competing phase is likelier than usual.", "Polonium has no stable isotope, so this crystal is radioactive."], "caution": "Some of these results are doubtful; see the notes after them.", "structure": {"cell": {"a": 5.521, "b": 5.699, "c": 9.601, "beta": 124.64}, "sites": [["Ca", "4e", 0.2322, 0.0551, 0.7477], ["Mg", "2a", 0, 0, 0], ["Po", "2d", 0.5, 0, 0.5], ["O", "4e", 0.1506, 0.1986, 0.4485], ["O", "4e", 0.2482, 0.7066, 0.4429], ["O", "4e", 0.3575, 0.0396, 0.2534]], "relaxed_in": "r²SCAN", "before_relaxation": {"source": "a guess, made by putting other elements into another crystal's structure, with its cell estimated from like compounds, by learned potentials and a fit to DFT's volumes", "space_group": "P2_1/c", "cell": {"a": 5.533, "b": 5.677, "c": 9.607, "beta": 124.84}, "sites": [["Ca", "4e", 0.2335, 0.052, 0.7475], ["Mg", "2a", 0, 0, 0], ["Po", "2d", 0.5, 0, 0.5], ["O", "4e", 0.1504, 0.2018, 0.4475], ["O", "4e", 0.2448, 0.7067, 0.4427], ["O", "4e", 0.3565, 0.04, 0.2521]]}}, "values": {"formation_energy_eV_per_atom": -2.304, "energy_above_hull_meV_per_atom": 0, "cohesive_energy_eV_per_atom": 4.81, "band_gap_eV": 2.28, "gap_is_direct": false, "least_direct_gap_eV": 2.47, "density_g_per_cm3": 5.47, "volume_Å3_per_atom": 12.43, "magnetic_order": "none", "formation_energy_with_spin_orbit_eV_per_atom": -2.231, "band_gap_with_spin_orbit_eV": 2.32, "least_direct_gap_with_spin_orbit_eV": 2.51, "dimensions_of_bonding": 3, "is_polar": false, "nearest_neighbours_Å": {"Po–O": 2.04, "Mg–O": 2.09, "Ca–O": 2.33}, "neighbours": {"Ca": "8 O at 2.33 to 2.85 Å [1 more O at 3.30 Å]", "Mg": "6 O (2 at 2.09 and 4 at 2.10 Å) [MgO₆ octahedron, angles 87 to 93°]", "Po": "6 O at 2.04 Å [PoO₆ octahedron]", "O1": "1 Po at 2.04 Å, 1 Mg at 2.09 Å and 3 Ca (1 at 2.36, 1 at 2.62 and 1 at 2.77 Å)", "O2": "1 Po at 2.04 Å, 1 Mg at 2.10 Å and 3 Ca (1 at 2.36, 1 at 2.59 and 1 at 2.85 Å)", "O3": "1 Po at 2.04 Å, 1 Mg at 2.10 Å and 2 Ca at 2.33 and 2.40 Å"}, "shortest_distances_of_other_pairs_Å": {"Ca–Mg": 3.2, "Ca–Po": 3.23, "Ca–Ca": 3.85, "Mg–Po": 3.95}, "lowest_mixture_of_other_formulas": [{"formula": "Ca3PoO6", "space_group": "R-3", "share_of_atoms": 0.667, "formation_energy_eV_per_atom": -2.398, "structure_is_by_analogy": true}, {"formula": "MgPoO3", "space_group": "Pnma", "share_of_atoms": 0.167, "formation_energy_eV_per_atom": -1.849, "structure_is_by_analogy": true}, {"formula": "MgO", "space_group": "Fm-3m", "share_of_atoms": 0.133, "formation_energy_eV_per_atom": -2.973, "structure_is_from": "the Materials Project"}, {"formula": "O2", "space_group": "C2/m", "share_of_atoms": 0.033, "formation_energy_eV_per_atom": -0.028, "structure_is_from": "the Materials Project"}], "energy_above_that_mixture_meV_per_atom": 0}, "notes_on_the_results": {"notes": ["Through its 8 O, Ca shares faces with 1 Mg and 1 Po, edges with 4 Ca, 2 Mg and 2 Po, and corners with 6 Ca, 1 Mg and 1 Po. Through its 6 O, Mg shares faces with 2 Ca, edges with 4 Ca, and corners with 2 Ca and 6 Po. Through its 6 O, Po shares faces with 2 Ca, edges with 4 Ca, and corners with 2 Ca and 6 Mg.", "The formation energy is relative to fcc Ca, hcp Mg, simple cubic Po and O₂ molecules.", "The relaxed crystal is itself among the listed phases, one built by analogy with a form of Ca₂MgTeO₆.", "No moments survive from a start with parallel spins.", "The band gap is indirect, from the zone-boundary point k = (0.5, 0, 0) to Γ. The least direct gap lies at Γ. Here k is in the reciprocal axes of the conventional cell.", "Spin–orbit coupling narrows the gap in r²SCAN little, if at all. In our tests on such compounds of Pb, Bi or Po, that gap was typically 20 to 30% narrower than HSE06's, which may itself be too wide."]}, "run_times": {"relaxation_and_ground_state": ["The learned potential PET-MAD, first guess at the structure, which DFT may not use (20 atoms): 11 s on 4 vCPUs (AMD EPYC).", "Our DFT code, r²SCAN single point, 2 runs (20 atoms): 22 s (24 k-points) and 62 s (36 k-points, spin-polarised) on 4 vCPUs (Intel Xeon).", "Our DFT code, r²SCAN single point (20 atoms, 150 k-points): 16 s on 16 vCPUs (Intel Xeon).", "Our DFT code, r²SCAN relaxation (20 atoms, 36 k-points, 7 steps): 33 s on 16 vCPUs (Intel Xeon).", "Our DFT code, r²SCAN single point with band energies (20 atoms, 36 k-points, bands at 92 k-points): 17 s on 16 vCPUs (Intel Xeon).", "Our DFT code, r²SCAN single point with band energies (20 atoms, 36 k-points, bands at 33 k-points): 43 s on 4 vCPUs (Intel Xeon).", "Our DFT code, r²SCAN+SOC single point with band energies (20 atoms, 24 k-points, bands at 14 k-points): 90 s on 16 vCPUs (Intel Xeon).", "Together these used 51 vCPU-minutes."]}}